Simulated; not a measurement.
{"formula": "(ClO2)GeF5", "space_group": "C222_1", "property": "large polarons", "method": {"name": "r²SCAN+rVV10, by Fröhlich's model and Feynman's solution of it, from the band masses, the Born charges and the vibrations at Γ, with the response to a field in r²SCAN", "program": "dft", "known_error": "In our tests on six simple semiconductors and halides, the electrons' coupling lay within 20% of the value that follows from measurements in five (listed by Devreese, arXiv:cond-mat/0004497) and was half of it in CuCl (whose measured phonon we took from memory), and holes, edges of d or f bands and compounds of Pb, Bi or Po weren't tested."}, "notes": ["The remaining notes are on the crystal's structure and ground state.", "The gap of a halide in r²SCAN+rVV10 is typically 25 to 35% too narrow, by our tests."], "caution": "Some of these results are doubtful; see the notes after them.", "structure": {"cell": {"a": 7.408, "b": 14.515, "c": 8.811}, "sites": [["Ge", "8c", 0.1153, 0.1155, 0.433], ["Cl", "4b", 0, 0.3879, 0.25], ["Cl", "4b", 0, 0.725, 0.25], ["O", "8c", 0.0693, 0.3244, 0.6249], ["O", "8c", 0.0928, 0.4369, 0.3643], ["F", "4a", 0.9755, 0, 0], ["F", "4b", 0, 0.0805, 0.25], ["F", "8c", 0.087, 0.1622, 0.0026], ["F", "8c", 0.1844, 0.2213, 0.3472], ["F", "8c", 0.1952, 0.4429, 0.8667], ["F", "8c", 0.2211, 0.1394, 0.6131]], "relaxed_in": "r²SCAN+rVV10", "starting_structure": "a calculated one from the Materials Project"}, "values": {"electron_frohlich_coupling": null, "electron_polaron_binding_meV": null, "electron_polaron_mass_m_e": null, "hole_frohlich_coupling": null, "hole_polaron_binding_meV": null, "hole_polaron_mass_m_e": null, "mean_longitudinal_polar_phonon_meV": null}, "ground_state": {"method": "r²SCAN+rVV10", "program": "dft", "energy_above_hull_meV_per_atom": 0, "magnetic_order": "none"}, "notes_on_the_results": {"notes": ["A vibration at Γ is too near zero to tell whether the crystal would distort. It lies at 16i cm⁻¹, and its kinetic energy is 76% Cl and 14% F. The model can't be solved with that vibration. ε∞, which doesn't depend on the vibrations, is 2.47."]}, "run_times": {"this_property": ["r²SCAN+rVV10 finite-difference Γ-point phonons with their ground state (36 atoms, 36 k-points): 12 min on 16 vCPUs (Intel Xeon).", "r²SCAN DFPT permittivity and Born charges with their ground state (36 atoms, 36 k-points, further k-points of its own for the field's response): 82 s on 16 vCPUs (Intel Xeon).", "r²SCAN+rVV10 single point with band energies, 2 runs (36 atoms, 3×3×3 k-mesh): 56 s (bands at 56 k-points) and 83 s (bands at 91 k-points) on 16 vCPUs (Intel Xeon).", "Together these used 4.1 vCPU-hours."]}}